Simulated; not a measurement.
{"series": "CoCp(CO)2* → CoCp(CO)* + CO* (Cp is cyclopentadienyl, C5H5) on CoSi₂(111)", "what_changes": "the layer that covers the face", "about": "These values are gathered from the members' own records, and the series may have further members that aren't given here. A pair of members is compared in the methods that have both. The methods disagree on it if two put it in opposite orders, each by more than any stated margin, and it's otherwise too close to tell if one is within that margin. Signs are counted likewise. A percentage is null where the mean size is within the margin. Agreement between methods doesn't show that they're right.", "quantities": [{"quantity": "the top above the free molecule, in eV", "methods_and_checks": ["Plane-wave PAW DFT. rev-vdW-DF2 made the structures and vibrations, from starts that learned potentials proposed, and r²SCAN+rVV10, optB88-vdW and RPBE are single points on those structures. optB88-vdW is close kin to rev-vdW-DF2, so their agreement shows little. RPBE has no dispersion, so it binds large fragments too weakly, to the slab and to each other. A star marks what is adsorbed. Energies are electronic, with no zero-point energy unless they say so. PET-MAD ran with D3 dispersion. A covered cell keeps its whole layer, and no barrier to getting through that is counted. Against 15 barriers of small molecules on Ru, Rh, Ir and NiAl, derived from measurements (three are those of functionals that match molecular beams, one of them RPBE), the mean absolute error was 0.41 eV (46% of the mean size) in rev-vdW-DF2, 0.50 (55%) in r²SCAN+rVV10, 0.35 (39%) in optB88-vdW and 0.16 (18%) in RPBE. On average rev-vdW-DF2 put the 7 from the gas 0.56 eV (77%) too low, the 5 splittings on the surface 0.29 eV (31%) too low and the 3 recombinations 0.28 eV (22%) too high. In rev-vdW-DF2, 29 differences between them of over 0.2 eV (0.87 on average) were 58% off, and 86% had the right sign. So rev-vdW-DF2 missed our pass mark (0.2 eV and 25%, with differences under 50% off and 85% right in sign). RPBE met it. Trends between faces are barely tested. No measured case had a halogen, a precursor or a large ligand, or was on Mo or a silicide. That check is of clean faces. Among spectators only two values were checked, water's binding among O on Ru and CO's barrier to burning among O on Rh (with 0.44 of a layer, against the measured 0.5), and the mean absolute error was 0.18 eV (20% of the mean size) in rev-vdW-DF2, 0.33 (37%) in r²SCAN+rVV10, 0.18 (21%) in optB88-vdW and 0.27 (30%) in RPBE. These are too few for a pass."], "members": [{"member": "none", "rev-vdW-DF2": -0.48, "r²SCAN+rVV10": -0.66, "optB88-vdW": -0.44, "RPBE": 1.09}, {"member": "(Cp)*, 3 in the cell, or 2.0 a nm² (Cp is cyclopentadienyl, C5H5)", "note": "Its own record lists doubts. ", "rev-vdW-DF2": -0.49, "r²SCAN+rVV10": -0.56, "optB88-vdW": -0.76, "RPBE": 1.01}, {"member": "N(CH3)2*, 4 in the cell, or 2.7 a nm²", "rev-vdW-DF2": -0.73, "r²SCAN+rVV10": -1.13, "optB88-vdW": -0.89, "RPBE": 1.03}, {"member": "(Cp)*, 5 in the cell, or 3.4 a nm² (Cp is cyclopentadienyl, C5H5)", "note": "Its own record lists doubts. ", "rev-vdW-DF2": 0.69, "r²SCAN+rVV10": 0.27, "optB88-vdW": 0.61, "RPBE": 3.01}, {"member": "CH3*, 8 in the cell, or 5.4 a nm²", "note": "Its own record lists doubts.", "rev-vdW-DF2": -0.97, "r²SCAN+rVV10": -1.03, "optB88-vdW": -1.13, "RPBE": 1.02}, {"member": "Co*, 9 in the cell, or 6.1 a nm²", "note": "Its own record lists doubts.", "rev-vdW-DF2": -2.94, "r²SCAN+rVV10": -2.91, "optB88-vdW": -2.87, "RPBE": -1.25}, {"member": "I*, 9 in the cell, or 6.1 a nm²", "note": "Its own record lists doubts. ", "rev-vdW-DF2": 0.81, "r²SCAN+rVV10": 0.11, "optB88-vdW": 1.08, "RPBE": 3.86}, {"member": "Cl*, 12 in the cell, or 8.1 a nm²", "note": "Its own record lists doubts.", "rev-vdW-DF2": 1.06, "r²SCAN+rVV10": 0.67, "optB88-vdW": 0.81, "RPBE": 1.87}, {"member": "H*, 12 in the cell, or 8.1 a nm²", "note": "Its own record lists doubts. ", "r²SCAN+rVV10": -0.65, "optB88-vdW": -0.91, "RPBE": 0.97}, {"member": "Si*, 24 in the cell, or 16.1 a nm²", "rev-vdW-DF2": 0.0, "r²SCAN+rVV10": -0.15, "optB88-vdW": -0.14, "RPBE": 1.1}]}]}